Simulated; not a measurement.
{"formula": "Ba2Ca2Ni3C5", "space_group": "C2/m", "property": "plasma frequency and Fermi velocity", "method": {"name": "r²SCAN", "program": "The DFT code and BoltzTraP2 26.3.1", "known_error": "In our tests on 28 metals, its plasma frequencies missed the measured ones by 13% in the median and were mostly too high, most of all in the magnets Fe and FeSn, at 1.7 and 2.6 times the measured."}, "notes": ["BoltzTraP2 interpolated the bands from 713 irreducible k-points. The sums over the Fermi surface are at 300 K, without spin–orbit coupling. The plasma frequency is Drude's, unscreened. All electrons are taken to have one mean free path λ, which isn't calculated. Correlations that make electrons heavier are left out."], "caution": "Some of these results are doubtful; see the notes after them.", "structure": {"cell": {"a": 11.418, "b": 3.873, "c": 10.491, "beta": 111.72}, "sites": [["Ba", "4i", 0.0872, 0, 0.3879], ["Ca", "4i", 0.2624, 0, 0.853], ["Ni", "2a", 0, 0, 0], ["Ni", "4i", 0.4439, 0, 0.1399], ["C", "2b", 0, 0.5, 0], ["C", "4i", 0.3314, 0, 0.366], ["C", "4i", 0.3823, 0, 0.2748]], "relaxed_in": "r²SCAN", "starting_structure": "a calculated one, made by putting other elements into a structure from the Materials Project or the Crystallography Open Database and relaxing it with the learned potential PET-OMat"}, "values": {"plasma_frequency_eV": 1.39, "rms_fermi_velocity_1e5_m_per_s": 2.86, "resistivity_times_mean_free_path_1e-16_ohm_m2": 76.1, "lowest_plasma_frequency_eV": 0.67, "highest_plasma_frequency_eV": 1.83, "resistivity_times_mean_free_path_along_best_axis_1e-16_ohm_m2": 44.4, "resistivity_times_mean_free_path_along_worst_axis_1e-16_ohm_m2": 281}, "ground_state": {"method": "r²SCAN", "program": "dft", "energy_above_hull_meV_per_atom": 9, "magnetic_order": "none"}, "notes_on_the_results": {"notes": ["The plasma frequency is 1.83 eV at 6° from c, 1.40 along b and 0.67 at 6° from the normal to the bc plane, with a root mean square of 1.39. On their own k-mesh, these sums have 0.16 states per eV and atom at the Fermi level.", "The resistivity times λ is 44.4 × 10⁻¹⁶ Ω m² at 4° from c, 75.0 along b and 281 at 4° from the normal to the bc plane, with a harmonic mean of 76.1.", "In this method it has few carriers, whose number rests on a slight overlap of the bands, so these figures are only rough."]}, "run_times": {"this_property": ["r²SCAN single point with band energies, 5 runs (12 atoms, 200 k-points): from 17 s (bands at 112 k-points) to 29 s (bands at 713 k-points) on 16 vCPUs (AMD EPYC), summing to 1.9 min.", "BoltzTraP2, band interpolation and Boltzmann transport, 3 runs (12 atoms, 4 bands): from 4 s (112 irreducible k-points) to 4 s (713 irreducible k-points) on 4 vCPUs (AMD EPYC), summing to 12 s.", "Together these used 31 vCPU-minutes."]}}